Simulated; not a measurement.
{"formula": "LaCrO4(OH)", "space_group": "P2_1/c", "property": "electronic permittivity and Born charges", "method": {"name": "HSE06 perturbation theory, with the ions held, on the structure from r²SCAN", "program": "dft", "known_error": "In our tests of HSE06 on 19 crystals without moments, the electronic permittivity was typically 2% from the measured one, and at worst 35% too low, but no tested crystal was molecular or hydrogen-bonded."}, "notes": ["The indices and the reflectance, at normal incidence, hold well below the gap and above the vibrations, and the polarisability is by Clausius and Mossotti's relation. A single permittivity is a mean over directions, and the single index and the reflectance follow from the mean electronic permittivity. The principal indices are listed lowest first, and the birefringence is their spread.", "Tensors have x along a and y in the plane of a and b, and a Born tensor is that of the atom at its site's listed position, with a row for each direction of the field. An element's sites are numbered in the structure's order.", "The structure's stability wasn't tested in HSE06.", "The remaining notes are on the crystal's structure and ground state.", "In a chromate or an alkali metal's vanadate, the gap in r²SCAN can be too wide, as four were by 15 to 23% in our tests."], "values": {"electronic_permittivity": 3.65, "refractive_index": 1.91, "principal_refractive_indices": [1.897, 1.905, 1.93], "birefringence": 0.033, "reflectance_below_the_gap": 0.098, "electronic_polarisability_Å3_per_formula_unit": 11.7, "electronic_permittivity_tensor": [[3.61, 0, -0.01], [0, 3.73, 0], [-0.01, 0, 3.62]], "born_charges_e": [{"site": "La", "mean": 4.7, "tensor": [[4.56, -0.17, 0], [0.2, 4.88, -0.01], [0.03, -0.05, 4.66]]}, {"site": "Cr", "mean": 3.67, "tensor": [[3.58, 0.14, -0.06], [-0.1, 3.95, -0.05], [-0.11, -0.09, 3.49]]}, {"site": "O1", "mean": -1.94, "tensor": [[-2.38, -1.4, 0.61], [-1.41, -2.0, 0.2], [0.59, 0.37, -1.45]]}, {"site": "O2", "mean": -1.8, "tensor": [[-2.19, -0.16, 0.13], [-0.07, -1.41, -0.29], [0.27, -0.28, -1.79]]}, {"site": "O3", "mean": -1.79, "tensor": [[-0.88, -1.07, -0.26], [-0.95, -3.74, -0.63], [-0.29, -0.74, -0.75]]}, {"site": "O4", "mean": -1.51, "tensor": [[-1.69, -0.07, -1.4], [0.08, -0.68, 0.05], [-1.39, -0.15, -2.16]]}, {"site": "O5", "mean": -1.71, "tensor": [[-1.42, 0.76, 0.97], [0.73, -1.35, -0.87], [0.93, -0.92, -2.37]]}, {"site": "H", "mean": 0.38, "tensor": [[0.41, 0.04, 0.02], [0.11, 0.35, 0.06], [-0.04, 0.12, 0.37]]}]}, "structure": {"cell": {"a": 4.729, "b": 13.181, "c": 7.228, "beta": 111.58}, "sites": [["La", "4e", 0.1664, 0.058, 0.2999], ["Cr", "4e", 0.4092, 0.1478, 0.8823], ["O", "4e", 0.1834, 0.0692, 0.9482], ["O", "4e", 0.2302, 0.5812, 0.0515], ["O", "4e", 0.2505, 0.2417, 0.3198], ["O", "4e", 0.2752, 0.6615, 0.4319], ["O", "4e", 0.472, 0.0962, 0.6943], ["H", "4e", 0.2176, 0.6486, -0.0043]], "relaxed_in": "r²SCAN", "starting_structure": "a measured one from the Crystallography Open Database"}, "ground_state": {"method": "r²SCAN", "program": "dft", "energy_above_hull_meV_per_atom": 0, "magnetic_order": "none"}, "run_times": {"this_property": ["HSE06 single point (32 atoms, 12 k-points): 58 s on 16 vCPUs (Intel Xeon).", "HSE06 DFPT permittivity and Born charges with their ground state (32 atoms, 12 k-points, further k-points of its own for the field's response): 1.9 min on 32 vCPUs (Intel Xeon).", "Together these used 77 vCPU-minutes."]}}